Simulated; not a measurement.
{"formula": "KSrCuH4", "space_group": "P2_1/m", "property": "spin–orbit splittings at the band edges", "method": {"name": "r²SCAN with spin–orbit coupling", "program": "dft", "known_error": "In our tests on 11 semiconductors with no atom heavier than tellurium, r²SCAN's split-off energies were typically 5% under the measured ones (in Carrier and Wei, arXiv:cond-mat/0403409), while its gaps are usually too narrow, and its spin splittings have had only one test against measurement (Sakano et al., arXiv:1205.3005)."}, "notes": ["The bands, and so the gap, were made self-consistent with spin–orbit coupling, with no atom moved.", "The crystal has an inversion, which with time reversal keeps every level twofold, so no band's spins are split.", "Coordinates of k are in the reciprocal axes of the conventional cell.", "The remaining notes are on the crystal's structure and ground state.", "The gap in r²SCAN is typically 20 to 30% too narrow, by our tests."], "structure": {"cell": {"a": 5.489, "b": 5.521, "c": 7.528, "beta": 95.28}, "sites": [["K", "2e", 0.2403, 0.25, 0.4008], ["Sr", "2e", 0.7243, 0.25, 0.9828], ["Cu", "2e", 0.2146, 0.25, 0.8073], ["H", "2e", 0.2054, 0.25, 0.025], ["H", "2e", 0.9463, 0.25, 0.7028], ["H", "4f", 0.3887, 0.0208, 0.7674]], "relaxed_in": "r²SCAN", "starting_structure": "a guess, made by putting other elements into another crystal's structure, and relaxing or resizing it with learned potentials"}, "values": {"r²SCAN_gap_without_the_coupling_eV": 2.84, "r²SCAN_gap_with_the_coupling_eV": 2.83, "valence_top_at": "Γ", "conduction_bottom_at": "near k = (0.36, 0.36, −0.02)", "valence_spin_splitting_meV": 0, "valence_spin_splitting_coefficient_α_eV_Å": 0, "conduction_spin_splitting_meV": 0, "conduction_spin_splitting_coefficient_α_eV_Å": 0}, "ground_state": {"method": "r²SCAN", "program": "dft", "energy_above_hull_meV_per_atom": 0, "magnetic_order": "none"}, "notes_on_the_results": {"notes": ["Without the coupling, neither edge is a threefold level that lies clear of the other bands, so no split-off energy is given."]}, "run_times": {"this_property": ["r²SCAN+SOC single point with band energies (14 atoms, 40 k-points, with a search for the band edges over many further k-points): 12 s on 16 vCPUs (Intel Xeon)."]}}